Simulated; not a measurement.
{"series": "O on Sb's site in different crystals, at a charge of −1, as a scatterer of heat", "what_changes": "the host, in order of its own conductivity", "about": "These values are gathered from the members' own records, and the series may have further members that aren't given here. A pair of members is compared in the methods that have both. The methods disagree on it if two put it in opposite orders, each by more than any stated margin, and it's otherwise too close to tell if one is within that margin. Signs are counted likewise. A percentage is null where the mean size is within the margin. Agreement between methods doesn't show that they're right.", "quantities": [{"quantity": "the thermal resistivity that 1e20 defects per cm³ add at 300 K, in m K/kW", "methods_and_checks": ["Each value is from VASP's force constants in that method, our T-matrix for one defect, and phono3py's Boltzmann equation, with our own sum over the three lowest branches. HSE06 and PBEsol take part of their force constants from r²SCAN, so the three aren't independent. Scattering by free carriers is left out, and for dopants that give them the measured added resistivity is typically four times r²SCAN's. For other impurities r²SCAN's is typically off by a factor of 1.6, either way. Both missed our pass mark of 1.5. Defects nearly always lower the conductivity, so the tally of signs says little here."]}, {"quantity": "the fall in the conductivity, as a mean over directions, at 300 K with 1e20 defects per cm³, in per cent", "methods_and_checks": ["Each value is from VASP's force constants in that method, our T-matrix for one defect, and phono3py's Boltzmann equation, with our own sum over the three lowest branches. HSE06 and PBEsol take part of their force constants from r²SCAN, so the three aren't independent. Scattering by free carriers is left out, and for dopants that give them the measured added resistivity is typically four times r²SCAN's. For other impurities r²SCAN's is typically off by a factor of 1.6, either way. Both missed our pass mark of 1.5. Defects nearly always lower the conductivity, so the tally of signs says little here."]}, {"quantity": "the guest's mean stiffness against being moved alone, as a change in per cent from that of the atom that it replaces", "methods_and_checks": ["Each value is from VASP's force constants in that method, our T-matrix for one defect, and phono3py's Boltzmann equation, with our own sum over the three lowest branches. HSE06 and PBEsol take part of their force constants from r²SCAN, so the three aren't independent. Scattering by free carriers is left out, and for dopants that give them the measured added resistivity is typically four times r²SCAN's. For other impurities r²SCAN's is typically off by a factor of 1.6, either way. Both missed our pass mark of 1.5."]}]}